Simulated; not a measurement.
{"material": "amorphous La₂₉Hf₂₆Al₂₄Zr₂₁ oxynitride with 6% N", "nominal_atomic_percent": {"Al": 8.94, "Hf": 9.69, "La": 10.8, "N": 3.76, "O": 58.98, "Zr": 7.82}, "how_its_cells_were_made": "The learned potential PET-MAD-S 1.6 cooled 6 melts of about 101 atoms (starting temperature 4300 to 4500 K) at 95 to 99 K/ps, with its pressure corrected to DFT's, to 45% of their starting temperature, and then to 300 K in a few ps. VASP, in r²SCAN+rVV10 without spin, then relaxed each glass's atoms and volume at 0 K. Springs kept the hot anions from pairing. So fast a quench leaves more disorder than a real glass has, and the composition may really crystallise or unmix.", "cell": "Number 4 of 6. One cell's values scatter about the glass's.", "atoms_in_the_cell": {"Al": 9, "Hf": 10, "La": 11, "N": 4, "O": 60, "Zr": 8}, "structure": {"method": "A learned potential's quench, last relaxed in r²SCAN+rVV10 by our DFT code.", "cubic_cell_side_angstrom": 11.139, "positions_angstrom": {"Al": [[10.77, 2.71, 2.44], [7.66, 9.07, 7.72], [3.91, 4.07, 10.8], [8.99, 9.34, 10.47], [0.92, 7.28, 3.85], [0.44, 0.49, 7.88], [4.97, 1.71, 4.06], [6.92, 0.82, 6.76], [6.3, 3.51, 8.32]], "Hf": [[5.73, 8.64, 0.7], [10.59, 10.32, 2.79], [3.6, 7.54, 5.59], [3.15, 2.12, 8.78], [4.34, 4.34, 5.88], [7.3, 6.53, 6.12], [6.86, 4.92, 0.04], [0.83, 3.53, 10.97], [2.62, 9.29, 9.1], [5.66, 10.67, 9.56]], "La": [[2.13, 7.24, 0.84], [3.75, 10.86, 6.3], [9.33, 3.72, 7.53], [7.41, 3.46, 3.27], [3.01, 10.34, 2.59], [8.66, 1.9, 10.38], [1.65, 5.57, 8.03], [10.56, 8.35, 6.66], [7.07, 9.86, 4.24], [5.0, 6.86, 8.87], [8.88, 6.9, 2.3]], "N": [[2.04, 1.21, 7.29], [9.68, 4.26, 2.77], [4.07, 5.74, 4.31], [6.48, 10.46, 7.77]], "O": [[1.3, 3.41, 1.85], [6.31, 1.08, 2.97], [6.37, 5.28, 1.99], [10.72, 1.64, 6.77], [5.73, 7.74, 5.13], [2.84, 3.64, 7.21], [10.74, 6.71, 8.34], [2.9, 3.4, 4.68], [9.07, 5.69, 6.28], [1.67, 6.01, 2.91], [7.06, 2.98, 0.88], [3.74, 6.04, 7.01], [6.2, 6.87, 10.97], [2.52, 7.31, 9.53], [7.21, 9.53, 10.65], [1.0, 0.23, 1.88], [6.96, 7.46, 7.97], [0.97, 9.89, 7.94], [7.51, 2.2, 7.68], [3.5, 9.22, 4.53], [8.25, 8.51, 6.07], [4.15, 2.35, 10.89], [10.53, 0.71, 9.29], [4.58, 8.93, 10.07], [8.72, 5.45, 0.29], [3.53, 5.11, 0.99], [5.68, 0.65, 5.49], [1.53, 7.41, 5.52], [6.21, 4.89, 7.04], [10.57, 2.23, 0.63], [6.54, 1.05, 10.44], [5.61, 3.18, 4.88], [0.61, 5.66, 0.02], [10.89, 10.6, 4.74], [1.62, 1.75, 10.25], [4.41, 2.75, 2.48], [2.49, 4.07, 9.75], [10.41, 6.79, 4.19], [5.27, 4.58, 9.79], [10.6, 4.03, 9.55], [4.98, 10.64, 1.02], [0.23, 2.71, 4.23], [3.65, 8.67, 7.34], [7.69, 4.02, 9.4], [9.81, 10.54, 0.41], [7.4, 5.99, 4.14], [8.23, 0.27, 5.67], [1.73, 9.73, 10.87], [0.35, 4.33, 6.38], [4.19, 7.89, 1.88], [9.13, 9.22, 8.68], [4.96, 2.41, 8.02], [3.45, 0.77, 4.16], [9.0, 9.22, 3.08], [3.73, 0.01, 8.99], [8.9, 3.16, 5.22], [9.73, 1.17, 2.94], [9.71, 7.87, 0.02], [6.74, 8.23, 2.4], [0.89, 8.69, 2.74]], "Zr": [[2.92, 4.28, 2.82], [10.25, 4.72, 4.61], [5.54, 6.65, 3.22], [10.12, 6.16, 10.18], [5.51, 1.55, 1.07], [9.81, 1.24, 5.0], [1.48, 2.68, 5.94], [0.5, 0.23, 11.06]]}}, "density": {"method": "The volume that VASP's r²SCAN+rVV10 gave after the learned potential's quench.", "known_error": "It was 4% from the measured density (root mean square) in 45 oxide glasses and dense films.", "g_per_cm3": 6.37}, "thermal_conductivity": {"method": "Calculated by the harmonic theory of Allen and Feldman, in r²SCAN+rVV10 without spin, by our plane-wave PAW DFT code. That relaxed the cell's atoms again at its volume, to 0.003 eV/Å, and found its force constants by perturbation theory, at 500 eV and Γ. They were interpolated to 4×4×4 wavevectors, with the long-ranged forces of the Born charges. A mode's diffusivity sums its couplings to the others by the heat flux, and we gave that sum's delta function a Gaussian's standard deviation of 1.1 meV, which is four spacings of the lower half of the modes. The modes have Bose–Einstein statistics, and the structure is frozen at every temperature. Anharmonicity, the long free paths of sound waves, any electrons' heat and a film's interfaces are left out.", "known_error": "It usually reads low, and it failed its check on films. For about 55 bulk oxide glasses at room temperature, it gave a median 0.8 of the measured value, and 0.65 to 1.1 for eight in ten. About a quarter of those were measured as diffusivities, which we multiplied by our own heat capacities. For 19 oxide and nitride films the median was 0.8 too, but that range was 0.5 to 1.6, and it predicted the changes between one laboratory's films no better than assuming none. In–Zn and In–Ga–Zn oxides read 0.45 to 0.75, and no oxide of Hf or Zr could be checked. Other temperatures are nearly unchecked, and the cold values can be much lower still, as Si₃N₄'s was at 100 K.", "cautions": ["Some of these results are doubtful; see the notes after them."], "at_300_k_w_per_m_k": 0.818, "along_x_y_and_z_at_300_k_w_per_m_k": [0.745, 0.849, 0.859], "by_temperature_w_per_m_k": {"100 K": 0.407, "150 K": 0.56, "200 K": 0.675, "250 K": 0.758, "300 K": 0.818, "400 K": 0.892, "500 K": 0.934, "600 K": 0.958}, "notes_on_the_results": {"cautions": ["In this cell, some interpolated modes away from Γ are imaginary, and are left out."]}}, "dielectric_response": {"method": "Perturbation theory in r²SCAN+rVV10 by our DFT code, on a shifted 2×2×2 mesh, with the ions' part from the harmonic modes at Γ. One soft mode can dominate that part in a cell.", "known_error": "These weren't themselves checked against measurements. In 356 oxide cells both constants were a median 2% above those of a method in VASP, whose static constant erred by about 25% against measured oxides. That one was 1.6 to 1.8 times too high for five of nine films with much La or Zr, and only 0.4 to 0.6 of the four highest measured constants, those of Nb₂O₅, SrTa₂O₆, LaLuO₃ and a bismuth borate.", "electronic_dielectric_constant": 4.18, "static_dielectric_constant": 21.1, "mean_born_charges_e": {"Al": 2.88, "Hf": 4.87, "La": 4.19, "N": -2.81, "O": -2.46, "Zr": 4.79}}, "run_times": ["r²SCAN+rVV10 relaxation, perturbation theory with a field and Allen–Feldman sums in our DFT code (102 atoms): 733 s on 16 vCPUs (AMD EPYC)."]}